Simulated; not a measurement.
{"formula": "Ba4VN4", "space_group": "P-1", "property": "Seebeck coefficient against doping and temperature", "of": {"carriers": "holes"}, "method": {"name": "Boltzmann equation at a constant relaxation time, on r²SCAN's bands with spin–orbit coupling", "program": "The DFT code and BoltzTraP2 26.3.1", "known_error": "In our tests on 18 doped crystals with gaps under 1 eV in r²SCAN, it missed 76 measured coefficients by 24 μV/K in the median, and nine in ten by under 100. Our checks add no k-points between the lines that a note describes, so a value can occasionally be off by several times what they show, above all where many bands cross near an edge, as in a supercell."}, "notes": ["Each mass is that of one parabolic band with as many holes and the same conductivity or Seebeck coefficient. Those are of the holes alone, and count the undoped crystal's own among them.", "The values without an axis are for grains of all orientations side by side. In so low a symmetry the axes are the conductivity's principal ones, which are found anew at each doping and temperature.", "While one sign of carrier conducts, the coefficient depends on how the relaxation time changes with energy, and not on its length. The second set of values has scattering in proportion to the density of states, which in doped crystals missed measurements by more, nearly always falling short, and sometimes had the wrong sign.", "The highest power factor is sought among the dopings of 10¹⁷ to 10²¹ per cm³ that give the coefficient the carriers' own sign, and leave the Fermi level within 0.5 eV of the gap.", "Doping only moves the Fermi level in the static crystal's bands, which is crude at 10²¹ per cm³. Phonon drag and polarons are left out, and whether the crystal can be so doped or so heated isn't calculated."], "caution": "Some of these results are doubtful; see the notes after them.", "structure": {"cell": {"a": 6.666, "b": 7.185, "c": 9.863, "alpha": 69.52, "beta": 75.48, "gamma": 69.77}, "sites": [["Ba", "2i", 0.0858, 0.2429, 0.4439], ["Ba", "2i", 0.1733, 0.1803, 0.0277], ["Ba", "2i", 0.3893, 0.6968, 0.8543], ["Ba", "2i", 0.4, 0.3012, 0.6585], ["V", "2i", 0.1768, 0.685, 0.2187], ["N", "2i", 0.0599, 0.0944, 0.7839], ["N", "2i", 0.1336, 0.4949, 0.1542], ["N", "2i", 0.245, 0.5538, 0.4046], ["N", "2i", 0.4143, 0.7601, 0.1027]], "relaxed_in": "r²SCAN", "starting_structure": "a calculated one from the Materials Project"}, "values": {"net_doping_per_cm3": [1e+18, 1e+19, 1e+20, 1e+21], "seebeck_coefficient_microvolt_per_K": {"300 K": [31, 298, 182, 34], "600 K": [-11, 16, 161, 60], "900 K": [-11, -5, 48, 70]}, "seebeck_coefficient_with_scattering_by_density_of_states_microvolt_per_K": {"300 K": [-80, 216, 135, 25], "600 K": [-15, 3, 118, 44], "900 K": [16, 20, 53, 55]}, "seebeck_coefficient_by_axis_microvolt_per_K": {"best conducting": {"300 K": [129, 322, 183, 35], "600 K": [72, 96, 191, 60], "900 K": [55, 60, 102, 70]}, "second": {"300 K": [-143, 218, 171, 40], "600 K": [-124, -104, 102, 78], "900 K": [-84, -79, -24, 89]}, "third": {"300 K": [-173, 233, 192, 3], "600 K": [-180, -162, 27, 18], "900 K": [-172, -169, -134, 9]}}, "conductivity_over_relaxation_time_1e18_per_ohm_m_s": {"300 K": [0.16, 0.31, 2.6, 17], "600 K": [1.7, 1.8, 2.6, 14], "900 K": [4.3, 4.3, 4.5, 12]}, "conductivity_over_relaxation_time_by_axis_1e18_per_ohm_m_s": {"best conducting": {"300 K": [0.32, 0.71, 6.0, 40], "600 K": [3.3, 3.4, 5.9, 34], "900 K": [8.1, 8.2, 9.3, 29]}, "second": {"300 K": [0.1, 0.14, 1.0, 7.4], "600 K": [1.1, 1.1, 1.2, 6.7], "900 K": [2.7, 2.7, 2.6, 6.2]}, "third": {"300 K": [0.068, 0.086, 0.68, 2.6], "600 K": [0.85, 0.81, 0.78, 2.2], "900 K": [2.1, 2.0, 1.8, 2.0]}}, "undoped_seebeck_coefficient_microvolt_per_K": {"300 K": -41, "600 K": -14, "900 K": -11}, "undoped_seebeck_coefficient_with_scattering_by_density_of_states_microvolt_per_K": {"300 K": -132, "600 K": -17, "900 K": 16}, "undoped_seebeck_coefficient_by_axis_microvolt_per_K": {"best conducting": {"300 K": 59, "600 K": 69, "900 K": 54}, "second": {"300 K": -198, "600 K": -127, "900 K": -85}, "third": {"300 K": -229, "600 K": -182, "900 K": -172}}, "undoped_conductivity_over_relaxation_time_1e18_per_ohm_m_s": {"300 K": 0.16, "600 K": 1.7, "900 K": 4.3}, "undoped_conductivity_over_relaxation_time_by_axis_1e18_per_ohm_m_s": {"best conducting": {"300 K": 0.31, "600 K": 3.3, "900 K": 8.1}, "second": {"300 K": 0.11, "600 K": 1.1, "900 K": 2.7}, "third": {"300 K": 0.074, "600 K": 0.86, "900 K": 2.1}}, "undoped_carriers_of_each_sign_per_cm3": {"300 K": 2.6e+18, "600 K": 4.1e+19, "900 K": 1.4e+20}, "fermi_level_below_the_valence_band_top_eV": {"300 K": [-0.08, -0.05, 0.02, 0.16], "600 K": [-0.08, -0.08, -0.03, 0.15], "900 K": [-0.08, -0.07, -0.05, 0.14]}, "conductivity_mass_in_electron_masses": {"300 K": [1.0, 1.0, 1.1, 1.7], "600 K": [1.3, 1.3, 1.4, 2.0], "900 K": [1.7, 1.7, 1.8, 2.4]}, "seebeck_mass_in_electron_masses": {"300 K": [1.8, 1.8, 1.8, 1.1], "600 K": [1.6, 1.6, 1.6, 1.0], "900 K": [1.3, 1.3, 1.3, 0.9]}, "highest_power_factor_over_relaxation_time_1e10_W_per_m_K2_s": {"300 K": 8.7, "600 K": 13, "900 K": 8.8}, "doping_at_that_power_factor_per_cm3": {"300 K": 1e+20, "600 K": 3e+20, "900 K": 6e+20}, "seebeck_coefficient_at_that_power_factor_microvolt_per_K": {"300 K": 154, "600 K": 146, "900 K": 102}, "gap_of_these_bands_eV": 0.16}, "ground_state": {"method": "r²SCAN", "program": "dft", "energy_above_hull_meV_per_atom": 26, "magnetic_order": "none"}, "notes_on_the_results": {"notes": ["The undoped crystal's own electrons and holes change the coefficient by 10 μV/K or more up to 10¹⁹ per cm³ at 300 K, up to 10²⁰ at 600 K and up to 10²⁰ at 900 K, and the second set's often at heavier doping and lower temperature too. Those values, of which some even have their sign reversed, hang on the gap, and on giving electrons and holes the same relaxation time. r²SCAN usually makes a gap too narrow. HSE06 gives these bands a gap of 0.36 eV.", "The bands have a gap of 0.16 eV, against a gap of 0.16 eV without spin–orbit coupling.", "Within 0.3 eV of their top, the valence bands have maxima at the zone-boundary point k = (0.5, 0.5, 0) (one valley). Here k is in the reciprocal axes of the conventional cell. Valleys with a barrier of under 15 meV between them count as one. Where two bands cross, the interpolation can make the crossing look like a valley.", "The sums count the calculated bands' states within 1.2 eV of the band edges, with BoltzTraP2's limit on the Fermi function's argument (fd._FD_XMAX) set to 60. For the second set, our script finds the mean squared velocity at each energy in bins of 0.005 meV, on up to eight randomly shifted k-meshes.", "BoltzTraP2 interpolated the bands from 1,460 k-points that symmetry leaves distinct, and misses further points near the edges by about 1 meV. The crystal's lattice planes lie up to 9.1 Å apart, so each k-point near a band edge was put on a line of 16 across the zone, at right angles to those planes. As a check, the sums were repeated with lines of half as many, and with a Fourier series that is smoother from one line to the next, and on a coarser mesh of the interpolated bands, each time with other random shifts. That changes the given tables of Seebeck coefficients and conductivities by 1% or less, with a coefficient's size taken as at least 86 μV/K and at most 500.", "The undoped values hang on the gap, and the coefficient above all on the assumption that electrons and holes have the same relaxation time. At 900 K the two sets disagree even in its sign, so the bands alone don't settle it.", "The remaining notes are on the crystal's structure and ground state.", "In r²SCAN, a gap as narrow as this crystal's is often half the real one, or less."]}, "run_times": {"this_property": ["r²SCAN+SOC single point with band energies, 4 runs (18 atoms, 48 k-points): from 70 s (bands at 62 k-points) to 2.7 min (bands at 214 k-points) on 16 vCPUs, summing to 8.2 min.", "r²SCAN+SOC single point with band energies, 4 runs (18 atoms, 48 k-points): from 3.5 min (bands at 236 k-points) to 6.8 min (bands at 237 k-points) on 16 vCPUs (Intel Xeon), summing to 21 min.", "BoltzTraP2, band interpolation and Boltzmann transport, 4 runs (18 atoms, 7 bands): from 13 s (1,072 irreducible k-points) to 23 s (1,460 irreducible k-points) on 4 vCPUs, summing to 70 s.", "BoltzTraP2, band interpolation and search for valleys (18 atoms, 7 bands, 521 irreducible k-points): 4 s on 4 vCPUs (AMD EPYC).", "Together these used 7.9 vCPU-hours."]}}